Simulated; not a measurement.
{"step": "cyclo[CH2CH2CH2CHCHCH]* → chd* + H*", "abbreviations": {"chd": "1,3-cyclohexadiene, C6H8"}, "face": "Mo(110)", "about": "Part of a network of reactions for the thermal atomic layer deposition of Mo on itself. The slab was cut from the crystal at rev-vdW-DF2's lattice (a = 3.149 Å), and is 6.7 Å thick, with its lowest 50% of atoms held. In rev-vdW-DF2's tests of this slab with Cl, CO and an adatom, a finer k-mesh than the energies' moved an energy of adsorption by up to 0.03 eV (1.5%), a wider cell (where the site was the same) by 0.02 eV (0.8%), and more held layers by 0.02 eV (0.9%), where the percentages are of those energies' mean size. ", "method": "Plane-wave PAW DFT in our DFT code. rev-vdW-DF2 made the structures and vibrations, from starts that learned potentials proposed, and r²SCAN+rVV10, optB88-vdW and RPBE are single points on those structures. optB88-vdW is close kin to rev-vdW-DF2, so their agreement shows little, and RPBE has no dispersion, so it binds large fragments too weakly. A star marks what is adsorbed. Each fragment is alone in its cell on a clean face, where a film that grows is crowded and rough. Energies are electronic, with no zero-point energy unless they say so. The slab is Mo64, with its lowest 32 atoms held, in a cell of 1.12 nm² by 25 Å, with a dipole correction. Its k-mesh is 2×2 shifted for structures and 3×3 for energies, which are extrapolated from a Gaussian smearing of 0.2 eV. Each energy had a search for lower electronic states. rev-vdW-DF2's also tested for a magnet, and the other methods have spin only where it found one. Wavenumbers are with the slab held still, so by the reduced mass the stretch of a bond to one of its atoms is too low, by up to about half where that atom is much the lighter. Reactants and products are each at their lowest found, and apart, from runs that aren't among those timed here. Atoms count as bonded within 1.22 times the sum of their covalent radii plus 0.1 Å, and hollows of different stacking aren't told apart.", "search": "The learned potential PET-MAD began 18 scans and 40 guesses with the bonds half made, and refined the lowest, which it also tried at 24 other places. Another learned potential climbed from 32 copies of the lowest tops. DFT tried 3 of the lowest paths, and a lower one may exist. Moves between sites and conformers are taken to be faster than the step. One calculator jumped between all these structures, which is the likely cause of any warning on its trajectory's energy.", "known_errors": ["Against 15 barriers of small molecules on Ru, Rh, Ir and NiAl, derived from measurements (three are those of functionals that match molecular beams, one of them RPBE), the mean absolute error was 0.41 eV (46% of the mean size) in rev-vdW-DF2, 0.50 (55%) in r²SCAN+rVV10, 0.35 (39%) in optB88-vdW and 0.16 (18%) in RPBE. On average rev-vdW-DF2 put the 7 from the gas 0.56 eV (77%) too low, the 5 splittings on the surface 0.29 eV (31%) too low and the 3 recombinations 0.28 eV (22%) too high. In rev-vdW-DF2, 29 differences between them of over 0.2 eV (0.87 on average) were 58% off, and 86% had the right sign. So rev-vdW-DF2 missed our pass mark (0.2 eV and 25%, with differences under 50% off and 85% right in sign). RPBE met it. Trends between faces are barely tested. No measured case had a halogen, a precursor or a large ligand, or was on Mo or a silicide.", "A random 162 steps were searched again on PET-MAD alone, about three times as hard and from another seed. In rev-vdW-DF2 its top was over 0.1 eV lower (about 14% of a typical barrier) in 24, and that much higher in 11. Only 10 of the lower ones were converged saddles that lead to the products, and those were at most 0.5 eV lower.", "As a test of the program alone, VASP made r²SCAN+rVV10 single points on the same structures for 1099 steps of smaller fragments without spin. Its barriers differed from our DFT code's by a mean 0.004 eV (0.6% of their mean size), and by at most 0.03."], "outcome": "The top is a saddle that was converged on DFT's forces, with a negative curvature along its mode. DFT relaxations from its two sides gave the structures before and after it. Those could stop at 0.05 eV/Å, so either may be a shelf and no true minimum.", "top_above_the_reactants_eV": {"rev-vdW-DF2": 0.31, "r²SCAN+rVV10": 0.33, "optB88-vdW": 0.38, "RPBE": 0.44, "range": "0.13 eV, 36% of their mean size (0.07 eV without RPBE)"}, "reaction_energy_eV": {"rev-vdW-DF2": -0.47, "r²SCAN+rVV10": -0.57, "optB88-vdW": -0.38, "RPBE": -0.27, "range": "0.30 eV, 71% of their mean size (0.19 eV without RPBE)", "signs": "agree"}, "rates": {"about": "By transition-state theory, at kT/h over the highest in free energy of the top and the two sides, with no tunnelling, diffusion or count of equivalent paths. Where two fragments meet, a constant is per site, and is to be multiplied by both coverages. The adsorbate's atoms vibrate harmonically on a rigid slab, with imaginary modes and those under 50 cm⁻¹ raised to that, which understates the entropy of what is loosely bound.", "°C": [200, 300, 400], "forward": {"rev-vdW-DF2_zero_point_change_to_the_top_eV": -0.13, "rev-vdW-DF2_prefactor_over_the_top_at_300_°C_per_s": "5.9e+12", "log10_rate_constant_per_s": {"rev-vdW-DF2": [10.8, 11.2, 11.5], "r²SCAN+rVV10": [10.6, 11.0, 11.4], "optB88-vdW": [10.1, 10.6, 11.0], "RPBE": [9.4, 10.1, 10.5], "range": [1.4, 1.1, 1.0], "range_without_RPBE": [0.7, 0.6, 0.5]}}, "backward": {"rev-vdW-DF2_zero_point_change_to_the_top_eV": 0.02, "rev-vdW-DF2_prefactor_over_the_top_at_300_°C_per_s": "7.9e+12", "log10_rate_constant_per_s": {"rev-vdW-DF2": [4.4, 5.9, 7.0], "r²SCAN+rVV10": [3.1, 4.9, 6.1], "optB88-vdW": [4.6, 6.1, 7.1], "RPBE": [5.1, 6.5, 7.5], "range": [2.0, 1.6, 1.4], "range_without_RPBE": [1.5, 1.2, 1.0]}}}, "in_rev-vdW-DF2": {"apart": {"cyclo[CH2CH2CH2CHCHCH]*": "C to 2 Mo (×2); H to 1 Mo; C to 3 Mo", "chd*": "C to 2 Mo (×2); C to 1 Mo (×2); H to 1 Mo (×2); C to 3 Mo", "H*": "H to 3 Mo"}, "along_the_path": {"before": {"eV_against_the_top_on_the_structures_mesh": -0.17, "parting_C5–H6_Å": 1.17, "bonded": "C to 1 Mo (×3); C to 3 Mo; H to 1 Mo (×2); C to 2 Mo"}, "top": {"eV_against_the_top_on_the_structures_mesh": 0.0, "parting_C5–H6_Å": 1.5, "bonded": "C to 1 Mo (×3); C to 2 Mo (×2); H to 1 Mo (×2)"}, "after": {"eV_against_the_top_on_the_structures_mesh": -0.62, "parting_C5–H6_Å": 2.55, "bonded": "C to 1 Mo (×3); C to 3 Mo; H to 3 Mo; H to 1 Mo; C to 2 Mo"}}, "at_the_top": {"bonds_to_the_slab_Å": {"C1–Mo(s)": [2.19], "C3–Mo(s)": [2.43, 2.46], "C5–Mo(s)": [2.35], "H6–Mo(s)": [1.8], "C11–Mo(s)": [2.55], "H12–Mo(s)": [1.97], "C14–Mo(s)": [2.38, 2.56]}, "own_bonds_Å": {"C1–C3": 1.48, "C3–C5": 1.48, "C5–C8": 1.52, "C8–C11": 1.53, "C11–H12": 1.17, "C1–C14": 1.46, "C11–C14": 1.53}, "bader_charge_e": -0.98, "bader_charges_e": {"C1": -0.2, "C3": -0.29, "C5": -0.13, "C8": 0.06, "C11": -0.03, "C14": -0.28}, "work_function_eV": {"clean": 4.84, "with_it": 3.93}, "d_band_centre_of_the_bonded_atoms_when_clean_eV": -0.21, "largest_move_of_a_slab_atom_Å": 0.13, "wavenumbers_cm-1": "901i 86 116 142 247 254 305 367 421 471 504 557 600 694 699 803 825 844 886 933 948 993 1028 1046 1066 1109 1145 1176 1216 1230 1286 1290 1301 1317 1422 1569 1730 2182 2711 2892 2911 2960 2965 3012 3033", "structure_Å": "C1 0.00 0.00 2.14; H2 0.90 0.26 2.72; C3 -0.34 -1.43 1.98; H4 0.50 -2.13 2.23; C5 -1.65 -1.89 2.47; H6 -2.83 -2.13 1.56; H7 -1.64 -2.90 2.90; C8 -2.38 -0.86 3.32; H9 -3.40 -1.21 3.57; H10 -1.83 -0.74 4.27; C11 -2.46 0.50 2.62; H12 -3.39 0.45 1.93; H13 -2.82 1.28 3.31; C14 -1.11 0.95 2.05; H15 -0.85 1.97 2.37; Mo(s) 0.04 0.50 0.01; Mo(s) 0.99 -2.15 0.04; Mo(s) -1.75 -2.12 0.12; Mo(s) -2.70 0.55 0.09"}}, "run_times": ["a search for a fragment's poses with the learned potential PET-MAD (79 atoms): 208 s on 16 vCPUs (AMD EPYC).", "a search for a step's saddles with the learned potential PET-MAD (79 atoms): 393 s on 16 vCPUs (AMD EPYC).", "rev-vdW-DF2 search for a saddle and its ends in our DFT code, with the learned potential PET-MAD choosing the steps (79 atoms): 660 s on 16 vCPUs (AMD EPYC).", "rev-vdW-DF2 relaxation of a slab in our DFT code (64 atoms): 29 s on 16 vCPUs (AMD EPYC).", "rev-vdW-DF2 single point on a slab in our DFT code, with a search for lower electronic states, 3 runs (64 to 79 atoms): 20 to 281 s each on 16 vCPUs (AMD EPYC).", "r²SCAN+rVV10 single point on a slab in our DFT code, with a search for lower electronic states, 2 runs (64 to 79 atoms): 151 to 166 s each on 16 vCPUs (AMD EPYC).", "optB88-vdW single point on a slab in our DFT code, with a search for lower electronic states, 2 runs (64 to 79 atoms): 41 to 56 s each on 16 vCPUs (AMD EPYC).", "RPBE single point on a slab in our DFT code, with a search for lower electronic states, 2 runs (64 to 79 atoms): 39 to 45 s each on 16 vCPUs (AMD EPYC).", "searches for saddles and their ends with a learned potential, and not DFT (79 atoms): 12 s on one shared H100.", "rev-vdW-DF2 force constants of an adsorbate by finite differences in our DFT code, 3 runs (79 atoms): 383 to 407 s each on 16 vCPUs (AMD EPYC)."]}